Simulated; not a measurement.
{"material": "amorphous Zn₀.₇La₀.₃O₀.₈₄N₀.₂₁ on 4H-SiC", "family": "amorphous insulators on GaN and silicon carbide", "design": {"channel": "4H-SiC", "host": "Zn", "guest": "La", "share": 0.3, "nitrogen": 0.2}, "what": "one cell of amorphous Zn₀.₇La₀.₃O₀.₈₄N₀.₂₁", "formula": "La18Zn42N12O51", "method": "Quenched from the melt with the learned potential PET-MAD, which also gave the vibrations, and relaxed with its cell in r²SCAN (our DFT code). The gap with vibrations is from one snapshot, so its difference from the gap at rest is noisy. A gap is at Γ. It passes over one filled level for every 20 anions, and up to as many empty ones that are spread over fewer than ten atoms. The optical permittivity is from r²SCAN in VASP.", "check_against_measurements": {"summary": "Barriers for holes were compared with 18 photoemission values from three groups, mostly of simple oxides on GaN. A change of insulator within one group's values was 0.63 eV off, against 1.03 eV for predicting no change, but among the metal oxides alone it was hardly better than predicting no change. Barriers for electrons failed the same check (1.6 eV off, no better than no change), and oxynitrides, the interface's own dipole and the other properties are unchecked.", "properties": {"barrier for holes": {"bar": "missed, with an error in a change of 0.63 eV, where 0.5 was allowed and predicting no change gives 1.03", "least_change_taken_as_resolved": "0.65 eV"}}, "failed": {"barrier for electrons": "an error in a change of 1.63 eV, against a bar of 0.50 and 1.60 for predicting no change"}}, "known_limit": "Against 12 measured cases on GaN and SiC, ten of this method's conduction edges were within about 0.8 eV, as often high as low. MgO's was about 3 eV too low, and that of an oxide of Al and Ti 1.5 eV too high. So a change in the barrier for electrons between insulators was no better than predicting none.", "caveats": ["By our own rule, a cell is partly crystallised if its cations' strongest Bragg peak is over half a perfect crystal's. Glassy ones have 0.15 to 0.4 of it, and some lie between.", "The hybrid's gaps of these glasses can miss those of real films by about 2 eV either way. Silica's is 9.9 eV against a measured 8.9 (Afanas'ev and Stesmans, 2000), and MgO's barriers on GaN are 2.3 eV for holes and 0.1 for electrons, against a measured 1.2 and 2.8 (Supardan and colleagues, 2019)."], "quench_ps": 13.8, "partly_crystallised": false, "density_g_cm3": 5.423, "optical_permittivity_zz": 4.278, "gap_ev": {"r2scan": 1.637, "hse06": 2.539, "dielectric_dependent_pbe0": 3.133, "dielectric_dependent_pbe0_with_vibrations": 2.917}, "cations": {"La": {"anions_around": 5.833, "median_bond_angstrom": 2.455}, "Zn": {"anions_around": 3.571, "median_bond_angstrom": 1.971}}, "largest_force_left_ev_angstrom": 0.066, "structure_from_learned_potential": {"lattice_angstrom": [[12.412, 0.0, 0.0], [0.0, 12.412, 0.0], [0.0, 0.0, 12.412]], "sites_fractional": [["O", 0.6203, 0.9759, 0.7969], ["Zn", 0.8369, 0.938, 0.5877], ["N", 0.0771, 0.316, 0.3068], ["O", 0.6233, 0.1199, 0.3165], ["La", 0.1796, 0.3166, 0.6863], ["O", 0.702, 0.5146, 0.3099], ["Zn", 0.9668, 0.2196, 0.2585], ["O", 0.1139, 0.8306, 0.591], ["La", 0.4916, 0.6901, 0.0391], ["O", 0.7881, 0.7783, 0.5759], ["O", 0.4652, 0.3909, 0.5194], ["O", 0.8648, 0.7059, 0.9554], ["Zn", 0.0495, 0.9052, 0.2063], ["N", 0.5829, 0.6517, 0.5826], ["La", 0.2097, 0.7209, 0.0072], ["N", 0.9834, 0.6495, 0.7134], ["La", 0.7515, 0.8163, 0.8276], ["La", 0.387, 0.2167, 0.0834], ["La", 0.1091, 0.1665, 0.4342], ["La", 0.8593, 0.0745, 0.084], ["Zn", 0.4591, 0.2682, 0.6136], ["Zn", 0.2748, 0.6387, 0.5524], ["Zn", 0.58, 0.6259, 0.7594], ["Zn", 0.6442, 0.1386, 0.4786], ["Zn", 0.3195, 0.1704, 0.8377], ["La", 0.7589, 0.7986, 0.1259], ["Zn", 0.304, 0.0453, 0.3191], ["O", 0.038, 0.2929, 0.5565], ["La", 0.4514, 0.8975, 0.8229], ["O", 0.119, 0.8052, 0.8587], ["N", 0.2284, 0.0019, 0.4498], ["Zn", 0.9119, 0.0423, 0.8197], ["O", 0.7698, 0.9733, 0.2206], ["N", 0.1359, 0.8246, 0.3227], ["Zn", 0.6589, 0.7276, 0.4764], ["O", 0.2812, 0.9573, 0.7511], ["Zn", 0.0801, 0.8983, 0.4553], ["La", 0.5809, 0.9392, 0.2884], ["O", 0.8893, 0.1699, 0.4036], ["O", 0.3362, 0.5937, 0.9522], ["Zn", 0.3651, 0.4664, 0.0465], ["O", 0.7406, 0.4213, 0.9671], ["Zn", 0.2532, 0.8449, 0.215], ["Zn", 0.8883, 0.2782, 0.514], ["N", 0.7223, 0.0502, 0.5738], ["O", 0.19, 0.48, 0.7861], ["O", 0.2446, 0.3888, 0.1179], ["O", 0.9479, 0.7801, 0.179], ["O", 0.9234, 0.9233, 0.4492], ["O", 0.0655, 0.5911, 0.9938], ["O", 0.3693, 0.8505, 0.9805], ["La", 0.3392, 0.0517, 0.5917], ["Zn", 0.6059, 0.9735, 0.6343], ["O", 0.3189, 0.1879, 0.2685], ["Zn", 0.4653, 0.753, 0.5502], ["O", 0.154, 0.1774, 0.808], ["O", 0.9944, 0.0567, 0.2348], ["Zn", 0.4335, 0.9354, 0.0926], ["N", 0.3734, 0.2602, 0.7347], ["Zn", 0.7637, 0.133, 0.6898], ["O", 0.4669, 0.5347, 0.1514], ["Zn", 0.3402, 0.5679, 0.7976], ["Zn", 0.7606, 0.5715, 0.9326], ["Zn", 0.8425, 0.5783, 0.3011], ["O", 0.8909, 0.5345, 0.1614], ["Zn", 0.4478, 0.3761, 0.8178], ["Zn", 0.6198, 0.1636, 0.1459], ["La", 0.045, 0.472, 0.4365], ["O", 0.7706, 0.9321, 0.9802], ["O", 0.7377, 0.6187, 0.7845], ["N", 0.4748, 0.5096, 0.7481], ["O", 0.2658, 0.6782, 0.7049], ["N", 0.3529, 0.7174, 0.4492], ["O", 0.4883, 0.1486, 0.5156], ["O", 0.7018, 0.1669, 0.0165], ["Zn", 0.695, 0.0624, 0.9008], ["O", 0.9985, 0.0766, 0.9484], ["Zn", 0.9904, 0.8102, 0.6822], ["Zn", 0.9478, 0.6566, 0.0834], ["Zn", 0.2664, 0.8421, 0.4265], ["Zn", 0.0478, 0.6973, 0.3157], ["O", 0.2023, 0.4974, 0.5472], ["N", 0.8099, 0.1681, 0.824], ["O", 0.8521, 0.4277, 0.5206], ["La", 0.6515, 0.4552, 0.1344], ["Zn", 0.8582, 0.7781, 0.4212], ["O", 0.3195, 0.7142, 0.1581], ["La", 0.1659, 0.9858, 0.9204], ["O", 0.6728, 0.2899, 0.4309], ["N", 0.8942, 0.9196, 0.7346], ["La", 0.325, 0.588, 0.2875], ["O", 0.4739, 0.9024, 0.6142], ["O", 0.1283, 0.556, 0.282], ["O", 0.5014, 0.068, 0.1226], ["La", 0.4825, 0.2778, 0.3563], ["Zn", 0.9932, 0.6935, 0.8641], ["O", 0.3807, 0.9314, 0.2502], ["La", 0.0524, 0.4357, 0.1409], ["O", 0.1604, 0.897, 0.089], ["N", 0.932, 0.6381, 0.4112], ["Zn", 0.2037, 0.8249, 0.7169], ["O", 0.0258, 0.3527, 0.9663], ["Zn", 0.3063, 0.3915, 0.4915], ["Zn", 0.7693, 0.287, 0.9144], ["Zn", 0.2291, 0.3213, 0.2613], ["Zn", 0.5064, 0.5176, 0.5945], ["Zn", 0.8715, 0.0134, 0.3348], ["Zn", 0.7279, 0.4307, 0.4291], ["O", 0.3181, 0.0904, 0.9608], ["Zn", 0.754, 0.2187, 0.3147], ["O", 0.6721, 0.6323, 0.0552], ["O", 0.5713, 0.8393, 0.1347], ["Zn", 0.0447, 0.2184, 0.9083], ["La", 0.8262, 0.6003, 0.6217], ["O", 0.5585, 0.7523, 0.8536], ["O", 0.4343, 0.3502, 0.967], ["O", 0.834, 0.2431, 0.1863], ["Zn", 0.0979, 0.4683, 0.9022], ["O", 0.3342, 0.4063, 0.3415], ["O", 0.2566, 0.2409, 0.5258], ["O", 0.7062, 0.7987, 0.3536], ["O", 0.5469, 0.2977, 0.1829], ["Zn", 0.125, 0.5991, 0.7045]]}, "structure_after_r2scan": {"lattice_angstrom": [[12.175, -0.218, 0.043], [-0.218, 12.18, -0.287], [0.043, -0.287, 12.876]], "sites_fractional": [["O", 0.6393, 0.9889, 0.799], ["Zn", 0.855, 0.9637, 0.5873], ["N", 0.0742, 0.3226, 0.3114], ["O", 0.6059, 0.1035, 0.3374], ["La", 0.1642, 0.298, 0.6829], ["O", 0.6974, 0.5083, 0.3067], ["Zn", 0.9512, 0.235, 0.2735], ["O", 0.1203, 0.8006, 0.5849], ["La", 0.488, 0.6875, 0.0309], ["O", 0.8145, 0.7498, 0.5861], ["O", 0.455, 0.4059, 0.5196], ["O", 0.868, 0.7014, 0.9483], ["Zn", 0.0576, 0.9074, 0.2071], ["N", 0.5688, 0.6725, 0.6126], ["La", 0.2036, 0.7202, 0.0152], ["N", 0.9781, 0.6308, 0.715], ["La", 0.7495, 0.8172, 0.8193], ["La", 0.3831, 0.2074, 0.0866], ["La", 0.1036, 0.1584, 0.4296], ["La", 0.8746, 0.0727, 0.0958], ["Zn", 0.4397, 0.2847, 0.6063], ["Zn", 0.2456, 0.6806, 0.55], ["Zn", 0.5617, 0.6406, 0.7704], ["Zn", 0.6351, 0.1428, 0.4911], ["Zn", 0.3088, 0.2012, 0.8558], ["La", 0.7671, 0.8022, 0.1029], ["Zn", 0.3145, 0.0523, 0.3337], ["O", 0.0158, 0.2289, 0.5781], ["La", 0.456, 0.9381, 0.8565], ["O", 0.1202, 0.7982, 0.8669], ["N", 0.2348, 0.0056, 0.4563], ["Zn", 0.9277, 0.0261, 0.8221], ["O", 0.7756, 0.9602, 0.2265], ["N", 0.1439, 0.8309, 0.3164], ["Zn", 0.663, 0.7417, 0.5205], ["O", 0.2843, 0.9486, 0.7623], ["Zn", 0.0921, 0.8869, 0.4583], ["La", 0.5947, 0.9189, 0.3072], ["O", 0.8773, 0.162, 0.3946], ["O", 0.3239, 0.5856, 0.9522], ["Zn", 0.3507, 0.4561, 0.0363], ["O", 0.7343, 0.4223, 0.9632], ["Zn", 0.2642, 0.8552, 0.2111], ["Zn", 0.8788, 0.2607, 0.5161], ["N", 0.7372, 0.0772, 0.582], ["O", 0.1694, 0.4655, 0.783], ["O", 0.2405, 0.3678, 0.1176], ["O", 0.9552, 0.77, 0.1657], ["O", 0.9353, 0.9273, 0.4566], ["O", 0.0685, 0.5751, 0.0016], ["O", 0.3762, 0.8507, 0.9896], ["La", 0.3429, 0.0501, 0.6097], ["Zn", 0.6204, 0.9956, 0.649], ["O", 0.3223, 0.1888, 0.2687], ["Zn", 0.4573, 0.7688, 0.562], ["O", 0.1491, 0.1799, 0.8182], ["O", 0.0017, 0.0555, 0.2416], ["Zn", 0.4562, 0.9339, 0.1044], ["N", 0.3646, 0.2382, 0.7232], ["Zn", 0.7998, 0.1559, 0.6945], ["O", 0.4639, 0.5241, 0.1347], ["Zn", 0.3226, 0.566, 0.7995], ["Zn", 0.7528, 0.5712, 0.9274], ["Zn", 0.8395, 0.5809, 0.2857], ["O", 0.88, 0.521, 0.1519], ["Zn", 0.4358, 0.3714, 0.8064], ["Zn", 0.6274, 0.1731, 0.1088], ["La", 0.0437, 0.4892, 0.4204], ["O", 0.7824, 0.9341, 0.9736], ["O", 0.7246, 0.6159, 0.7887], ["N", 0.4637, 0.5109, 0.7537], ["O", 0.26, 0.6717, 0.7044], ["N", 0.3565, 0.726, 0.4496], ["O", 0.4767, 0.1593, 0.5133], ["O", 0.7398, 0.1761, 0.0095], ["Zn", 0.7262, 0.0725, 0.8961], ["O", 0.999, 0.0671, 0.9547], ["Zn", 0.9755, 0.7857, 0.66], ["Zn", 0.941, 0.639, 0.0705], ["Zn", 0.2815, 0.8526, 0.4147], ["Zn", 0.0495, 0.7012, 0.2897], ["O", 0.1841, 0.5175, 0.544], ["N", 0.8558, 0.1804, 0.824], ["O", 0.8637, 0.4188, 0.5089], ["La", 0.6555, 0.4566, 0.1298], ["Zn", 0.8626, 0.7722, 0.4334], ["O", 0.3261, 0.7177, 0.1559], ["La", 0.1679, 0.986, 0.9261], ["O", 0.6706, 0.291, 0.4301], ["N", 0.9009, 0.9149, 0.7217], ["La", 0.3341, 0.595, 0.2818], ["O", 0.4837, 0.923, 0.6256], ["O", 0.1353, 0.5607, 0.2624], ["O", 0.5187, 0.0685, 0.0573], ["La", 0.483, 0.2826, 0.3602], ["Zn", 0.992, 0.697, 0.8536], ["O", 0.3958, 0.9473, 0.2497], ["La", 0.0547, 0.4271, 0.1352], ["O", 0.1688, 0.9048, 0.0924], ["N", 0.9362, 0.6421, 0.3882], ["Zn", 0.1983, 0.8164, 0.728], ["O", 0.9911, 0.3476, 0.9632], ["Zn", 0.2942, 0.4145, 0.4886], ["Zn", 0.8113, 0.2997, 0.9245], ["Zn", 0.2277, 0.321, 0.2644], ["Zn", 0.4931, 0.5313, 0.6048], ["Zn", 0.88, 0.0027, 0.3375], ["Zn", 0.7439, 0.427, 0.4137], ["O", 0.3262, 0.0883, 0.9504], ["Zn", 0.7348, 0.1952, 0.3141], ["O", 0.6718, 0.6339, 0.0523], ["O", 0.5763, 0.833, 0.1427], ["Zn", 0.0132, 0.2125, 0.8853], ["La", 0.816, 0.5723, 0.6382], ["O", 0.5599, 0.7722, 0.8648], ["O", 0.3952, 0.3278, 0.9465], ["O", 0.8207, 0.2351, 0.1963], ["Zn", 0.0731, 0.4598, 0.8953], ["O", 0.3333, 0.4177, 0.3426], ["O", 0.2407, 0.2637, 0.5172], ["O", 0.7082, 0.8132, 0.4033], ["O", 0.5503, 0.287, 0.18], ["Zn", 0.1209, 0.5777, 0.6873]]}, "run_times": ["r²SCAN and HSE06 on the channel's crystal in our DFT code (8 atoms): 8 s on 16 vCPUs (Intel Xeon).", "melt, quench and vibrations of the glass with PET-MAD, 6 runs (123 atoms): 1,294 to 2,253 s each on 4 vCPUs (Intel Xeon).", "r²SCAN relaxation of the glass in our DFT code, 6 runs (123 atoms): 204 to 698 s each on 16 vCPUs (AMD EPYC, Intel Xeon).", "levels of the glass in our DFT code, once with HSE06 and twice with dielectric-dependent PBE0, 6 runs (123 atoms): 551 to 966 s each on 16 vCPUs (AMD EPYC, Intel Xeon).", "melt and quench of the insulator on the channel with PET-MAD, 10 runs (295 atoms): 627 to 1,708 s each on 16 vCPUs (AMD EPYC, Intel Xeon).", "r²SCAN relaxation of the stack in our DFT code, 10 runs (391 atoms): 242 to 934 s each on 16 vCPUs (AMD EPYC, Intel Xeon)."]}